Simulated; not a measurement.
{"formula": "NiPd2Cu3", "space_group": "P4/mmm", "property": "plasma frequency and Fermi velocity", "method": {"name": "r²SCAN", "program": "The DFT code and BoltzTraP2 26.3.1", "known_error": "In our tests on 28 metals, its plasma frequencies missed the measured ones by 13% in the median and were mostly too high, most of all in the magnets Fe and FeSn, at 1.7 and 2.6 times the measured."}, "notes": ["BoltzTraP2 interpolated the bands from 2244 irreducible k-points. The sums over the Fermi surface are at 300 K, without spin–orbit coupling. The plasma frequency is Drude's, unscreened. All electrons are taken to have one mean free path λ, which isn't calculated. Correlations that make electrons heavier are left out.", "These are the figures of the magnetic order that is given, and can change much with that order.", "The remaining notes are on the crystal's structure and ground state.", "r²SCAN can give a metal moments that are too large, or that the real one lacks, and can choose the wrong order."], "caution": "The crystal's structure or ground state is in some doubt; see the notes after the results.", "structure": {"cell": {"a": 2.923, "c": 8.776}, "sites": [["Ni", "1a", 0, 0, 0], ["Pd", "2g", 0, 0, 0.3233], ["Cu", "1d", 0.5, 0.5, 0.5], ["Cu", "2h", 0.5, 0.5, 0.1476]], "relaxed_in": "r²SCAN", "starting_structure": "a calculated one from the Alexandria database"}, "values": {"plasma_frequency_eV": 4.65, "rms_fermi_velocity_1e5_m_per_s": 4.91, "resistivity_times_mean_free_path_1e-16_ohm_m2": 13.6, "lowest_plasma_frequency_eV": 4.46, "highest_plasma_frequency_eV": 4.74, "resistivity_times_mean_free_path_along_best_axis_1e-16_ohm_m2": 12.8, "resistivity_times_mean_free_path_along_worst_axis_1e-16_ohm_m2": 15.5}, "ground_state": {"method": "r²SCAN", "program": "dft", "energy_above_hull_meV_per_atom": 57, "magnetic_order": "antiferromagnetic", "kind_of_order_is_decided_in_this_method": false}, "notes_on_the_results": {"notes": ["The plasma frequency is 4.74 eV in the ab plane and 4.46 along c, with a root mean square of 4.65. On their own k-mesh, these sums have 0.43 states per eV and atom at the Fermi level.", "The resistivity times λ is 12.8 × 10⁻¹⁶ Ω m² in the ab plane and 15.5 along c, with a harmonic mean of 13.6.", "The remaining notes are on the crystal's structure and ground state.", "The magnetic order is undecided, since the lowest states are too close to rank with confidence."]}, "run_times": {"this_property": ["r²SCAN single point with band energies, 18 runs (12 atoms, 576 k-points, spin-polarised): from 25 s (bands at 63 k-points) to 56 s (bands at 320 k-points) on 16 vCPUs (AMD EPYC), summing to 12 min.", "BoltzTraP2, band interpolation and Boltzmann transport, 5 runs (12 atoms, 28 bands): from 15 s (364 irreducible k-points) to 67 s (2,244 irreducible k-points) on 4 vCPUs (AMD EPYC), summing to 2.3 min.", "Together these used 3.3 vCPU-hours."]}}